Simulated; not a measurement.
{"material": "amorphous SiO₂/largely crystalline HfO₂ with an oxide layer of 50% Mg and 50% V, at 3.6×10¹⁴ cations/cm²", "family": "thinner and thicker dipole layers between amorphous silica and largely crystalline hafnia", "design": {"dopant": "V", "codopant": "Mg", "share": 50, "cations": 4}, "added_cations_1e14_per_cm2": {"Mg": 1.81, "V": 1.81}, "method": "Learned potentials made this structure. NEP89 quenched the two films, and PET-MAD relaxed them, and then, with every mass set to 25 u, melted the middle of the stack at 5000 K, held it at 3200 K for 4.5 ps, cooled it to 1400 K in 9 ps and then to 100 K, and relaxed it. r²SCAN at 500 eV (PAW, Γ point, dipole correction) then relaxed it for up to 12 steps, towards 0.12 eV/Å. Atoms tagged 0 stayed where the potentials put them, and those tagged 2 moved as one body. The undoped stacks' and crystalline oxides' values were calculated beforehand in the DFT code, with the same PAW files. A threshold shift is the vacuum step of a blank, which is the same stack with a layer of HfO₂, less this stack's. The blank's layer has as many cations as this one. What HSE06 adds to the blank is taken from a blank with eight. No cell was tested for whether bonds still join the silica to the hafnia.", "check_against_measurements": "At this dose the method failed its check. With La, Al and Y, mean shifts from the blank were 0.165 V off, where predicting no shift gives 0.166, though the three came out in the measured order. From the stack with no layer, which wasn't the check's zero, they were 0.05 V off. The measured values were interpolated or scaled from other doses, and the other elements and quantities are unchecked at this one. Measured with Mg alone, in other stacks: −0.2 V (Ritzenthaler et al., ICICDT 2015) and −0.5 V (Sato et al., VLSI Symposium 2008), both at unknown doses. No measured shift was compared for V.", "limits": "There is no silicon channel, gate metal or fixed charge, and the layer was put at the interface by hand. The potentials have no explicit long-range electrostatics. PET-MAD's energies favour large dipoles more than r²SCAN's do, so it probably exaggerates differences between layers. The slab's free faces can set its gap. The melt's height is fixed by an assumed volume for each oxide, which the added thickness mostly repeats.", "note": "This is one small glass. Its step scatters from glass to glass by 0.6 to 1.2 V, depending on the layer, so only the mean of many is a prediction. A state's shares are as the DFT code divides it among the atoms, and another division would give other shares.", "zero_of_the_shifts": "The blank only adds HfO₂ to HfO₂, which should shift nothing, yet its vacuum step lies 0.21 ± 0.05 V from that of the stack with no layer, for an unknown cause. So the zero of these shifts is unsure by about that much, and those from the blank were mostly more negative than the measured ones. This layer's mean shift is negative from the blank and positive from the stack with no layer, so the calculation doesn't show which way it moves a threshold.", "threshold_shift_of_all_cells_V": {"mean": -0.188, "standard_error": 0.069, "cells": 125, "mean_from_the_stack_with_no_layer": 0.022}, "r2SCAN": {"vacuum_step_hafnia_less_silica_eV": -1.141, "slab_gap_eV": 1.62, "highest_filled_state_shares": {"O": 0.95, "Si": 0.01, "Hf": 0.03, "Mg": 0.0, "V": 0.0}, "lowest_empty_state_shares": {"O": 0.27, "Si": 0.0, "Hf": 0.03, "Mg": 0.0, "V": 0.7}, "threshold_shift_V": 0.85, "largest_force_left_eV_per_angstrom": 0.107, "dopants": {"Mg": {"effective_coordination_number": 3.93, "oxygen_bond_angstrom": 1.971, "share_of_its_oxygens_on_Si": 0.62, "share_of_its_oxygens_on_Hf": 0.62}, "V": {"effective_coordination_number": 4.26, "oxygen_bond_angstrom": 1.746, "share_of_its_oxygens_on_Si": 0.11, "share_of_its_oxygens_on_Hf": 0.89}}, "Si_O_Si_bridges": 44, "oxygens_on_one_Si": 8, "O_O_bonds": 0}, "structure_from_the_learned_potentials": {"cell_angstrom": [10.5, 10.5, 28.0], "elements": "O O O O Si O O Si O Si O Si O O O O O Si Si O O Si Si Si O Si O O O Si O O O Si Si O O O Si O Si O O Si O Si O O Si O O O O O Si O O O O O O Si O Si Si O O O Si O O Si O O Hf O O O O O Hf O Hf Hf O O O Hf Hf O Hf Hf O O Hf Hf O O O O O O O O O Hf O O Hf Hf O O O O O O O Hf O O O Hf Hf Hf O Hf Hf O O O Hf O O O Hf O O O Hf O Hf O Hf O O O O O Mg V O O Mg O V", "tags": "11101010110011101010101001111111010100000111000000000001100111001111000111221212221211212222211111112212122121221211212111211122221221122111212211111111111", "positions_angstrom": [[0.964, 8.444, 12.643], [6.506, 10.408, 12.519], [9.613, 2.855, 12.093], [5.884, 2.443, 5.703], [0.281, 1.864, 11.617], [0.564, 1.267, 5.618], [6.835, 2.481, 11.934], [8.22, 1.629, 8.503], [9.239, 6.029, 9.253], [3.143, 6.002, 10.369], [4.979, 0.571, 7.468], [3.121, 4.092, 7.886], [4.8, 9.218, 14.532], [0.682, 9.17, 10.052], [8.913, 8.7, 13.213], [8.508, 2.124, 5.463], [3.77, 10.17, 16.797], [9.2, 8.319, 6.08], [1.748, 8.335, 9.166], [8.0, 7.351, 5.474], [5.644, 0.8, 10.13], [5.835, 0.018, 8.721], [3.934, 10.393, 15.178], [1.862, 1.843, 8.98], [3.276, 1.653, 5.834], [4.472, 8.014, 9.13], [8.432, 2.185, 9.979], [3.314, 4.803, 9.323], [9.718, 6.487, 12.013], [10.035, 7.632, 13.159], [8.0, 4.701, 11.162], [1.869, 6.874, 9.876], [7.012, 6.582, 7.751], [8.712, 6.125, 10.789], [3.934, 6.487, 6.373], [3.222, 9.024, 9.321], [9.583, 1.3, 7.7], [5.411, 6.386, 5.678], [4.66, 1.943, 6.653], [0.157, 7.94, 5.431], [6.974, 6.236, 6.15], [2.496, 10.282, 11.611], [3.118, 1.804, 9.997], [8.177, 3.098, 11.298], [1.915, 0.639, 7.889], [9.534, 1.0, 6.096], [1.792, 3.168, 8.018], [2.84, 7.321, 5.514], [8.152, 7.243, 8.711], [7.395, 0.229, 8.315], [2.162, 9.77, 5.628], [4.149, 7.168, 7.814], [7.429, 4.682, 5.832], [3.195, 5.057, 6.598], [1.643, 8.293, 6.011], [4.409, 1.567, 12.283], [4.48, 6.951, 10.352], [9.048, 9.944, 5.829], [7.467, 2.858, 7.745], [7.707, 7.431, 10.304], [2.937, 5.48, 11.878], [5.932, 1.118, 11.736], [4.41, 3.12, 7.742], [1.981, 0.748, 6.243], [3.03, 1.307, 11.535], [0.614, 1.913, 10.025], [5.768, 8.918, 8.919], [1.792, 2.146, 12.358], [7.337, 3.072, 6.137], [9.196, 7.953, 7.683], [1.437, 8.235, 7.608], [0.988, 9.662, 11.57], [4.281, 1.508, 15.251], [1.751, 8.378, 16.626], [2.151, 0.463, 22.141], [0.398, 6.861, 22.565], [6.194, 0.9, 17.618], [2.154, 9.71, 20.557], [8.741, 0.982, 17.571], [5.652, 9.717, 20.553], [9.15, 0.464, 22.139], [5.651, 7.19, 20.754], [9.371, 9.688, 18.405], [5.651, 0.467, 22.138], [9.029, 5.91, 16.713], [10.441, 0.328, 11.978], [5.651, 1.94, 20.748], [4.21, 1.839, 17.438], [7.402, 8.304, 21.037], [7.402, 4.421, 22.51], [5.65, 5.716, 22.142], [0.402, 3.049, 21.039], [3.902, 4.42, 22.514], [0.349, 5.878, 18.609], [7.499, 7.286, 17.057], [0.056, 2.042, 17.068], [7.437, 8.763, 18.808], [3.093, 6.936, 14.46], [7.545, 3.157, 18.968], [8.74, 3.284, 16.817], [0.401, 4.419, 22.51], [9.152, 7.185, 20.744], [1.574, 5.276, 16.508], [7.404, 6.864, 22.564], [5.695, 8.362, 16.973], [7.402, 3.053, 21.036], [2.151, 7.182, 20.751], [0.195, 7.155, 14.581], [3.9, 8.302, 21.041], [9.144, 4.802, 18.41], [7.401, 9.671, 22.512], [0.4, 9.669, 22.508], [5.88, 3.247, 17.06], [2.151, 1.932, 20.749], [3.853, 8.466, 18.971], [3.697, 5.831, 18.409], [3.899, 6.862, 22.569], [5.422, 4.947, 18.362], [9.152, 1.935, 20.75], [2.43, 0.001, 14.522], [0.372, 2.039, 15.123], [2.091, 4.68, 18.304], [3.9, 3.053, 21.039], [5.117, 7.264, 15.294], [9.213, 8.445, 16.887], [2.252, 9.524, 18.298], [2.15, 5.713, 22.143], [5.65, 4.468, 20.555], [3.9, 1.612, 22.565], [3.902, 9.67, 22.514], [2.26, 2.176, 14.715], [7.4, 1.614, 22.563], [9.148, 9.713, 20.554], [3.918, 3.355, 18.803], [5.416, 9.652, 18.442], [9.152, 4.462, 20.553], [0.401, 1.61, 22.568], [0.473, 8.565, 18.961], [0.38, 6.862, 16.642], [0.673, 0.357, 17.908], [9.151, 5.715, 22.136], [0.3, 3.295, 18.696], [0.402, 8.298, 21.036], [2.153, 4.461, 20.558], [2.295, 2.478, 16.796], [5.095, 5.629, 13.773], [5.781, 5.894, 16.611], [7.017, 7.578, 14.96], [7.156, 9.086, 13.655], [7.382, 2.356, 17.501], [7.348, 5.852, 18.649], [2.908, 4.03, 14.252], [1.803, 8.516, 14.578], [3.821, 0.593, 18.924], [3.467, 5.491, 13.569]]}, "structure_after_r2SCAN": {"cell_angstrom": [10.5, 10.5, 28.0], "elements": "O O O O Si O O Si O Si O Si O O O O O Si Si O O Si Si Si O Si O O O Si O O O Si Si O O O Si O Si O O Si O Si O O Si O O O O O Si O O O O O O Si O Si Si O O O Si O O Si O O Hf O O O O O Hf O Hf Hf O O O Hf Hf O Hf Hf O O Hf Hf O O O O O O O O O Hf O O Hf Hf O O O O O O O Hf O O O Hf Hf Hf O Hf Hf O O O Hf O O O Hf O O O Hf O Hf O Hf O O O O O Mg V O O Mg O V", "tags": "11101010110011101010101001111111010100000111000000000001100111001111000111221212221211212222211111112212122121221211212111211122221221122111212211111111111", "positions_angstrom": [[0.728, 8.412, 12.631], [6.358, 10.355, 12.525], [9.548, 2.878, 12.052], [5.884, 2.443, 5.703], [0.18, 1.852, 11.554], [0.564, 1.267, 5.618], [6.767, 2.432, 11.951], [8.22, 1.629, 8.503], [9.209, 6.02, 9.263], [3.09, 5.982, 10.354], [4.979, 0.571, 7.468], [3.121, 4.092, 7.886], [4.51, 9.141, 14.452], [0.602, 9.127, 10.035], [8.674, 8.64, 13.19], [8.508, 2.124, 5.463], [3.422, 10.04, 16.715], [9.2, 8.319, 6.08], [1.708, 8.32, 9.172], [8.0, 7.351, 5.474], [5.614, 0.801, 10.12], [5.835, 0.018, 8.721], [3.613, 10.294, 15.099], [1.862, 1.843, 8.98], [3.276, 1.653, 5.834], [4.437, 8.012, 9.143], [8.381, 2.143, 9.993], [3.326, 4.792, 9.316], [9.544, 6.413, 12.028], [9.806, 7.584, 13.147], [7.857, 4.659, 11.086], [1.817, 6.844, 9.843], [7.012, 6.582, 7.751], [8.593, 6.082, 10.768], [3.934, 6.487, 6.373], [3.177, 9.01, 9.349], [9.583, 1.3, 7.7], [5.411, 6.386, 5.678], [4.66, 1.943, 6.653], [0.157, 7.94, 5.431], [6.974, 6.236, 6.15], [2.361, 10.23, 11.632], [3.078, 1.761, 10.025], [8.087, 3.071, 11.293], [1.915, 0.639, 7.889], [9.534, 1.0, 6.096], [1.792, 3.168, 8.018], [2.84, 7.321, 5.514], [8.152, 7.243, 8.711], [7.395, 0.229, 8.315], [2.162, 9.77, 5.628], [4.149, 7.168, 7.814], [7.429, 4.682, 5.832], [3.195, 5.057, 6.598], [1.643, 8.293, 6.011], [4.314, 1.506, 12.277], [4.415, 6.949, 10.374], [9.048, 9.944, 5.829], [7.467, 2.858, 7.745], [7.638, 7.413, 10.278], [2.783, 5.397, 11.824], [5.839, 1.084, 11.736], [4.41, 3.12, 7.742], [1.981, 0.748, 6.243], [2.929, 1.245, 11.551], [0.574, 1.917, 9.98], [5.729, 8.922, 8.929], [1.674, 2.091, 12.335], [7.337, 3.072, 6.137], [9.196, 7.953, 7.683], [1.437, 8.235, 7.608], [0.843, 9.628, 11.562], [3.936, 1.41, 15.201], [1.418, 8.267, 16.572], [1.753, 0.27, 22.049], [0.001, 6.668, 22.473], [5.808, 0.764, 17.567], [1.757, 9.516, 20.465], [8.343, 0.824, 17.465], [5.254, 9.524, 20.461], [8.752, 0.271, 22.047], [5.254, 6.997, 20.662], [8.982, 9.542, 18.324], [5.253, 0.274, 22.046], [8.689, 5.772, 16.658], [10.303, 0.319, 11.901], [5.253, 1.747, 20.656], [3.832, 1.689, 17.377], [7.004, 8.11, 20.945], [7.004, 4.228, 22.418], [5.253, 5.523, 22.05], [0.005, 2.856, 20.947], [3.505, 4.227, 22.422], [-0.023, 5.688, 18.562], [7.14, 7.123, 17.003], [-0.355, 1.867, 16.974], [7.056, 8.586, 18.73], [2.806, 6.847, 14.365], [7.14, 2.96, 18.875], [8.36, 3.139, 16.728], [0.003, 4.226, 22.418], [8.754, 6.992, 20.652], [1.245, 5.206, 16.455], [7.006, 6.67, 22.472], [5.367, 8.249, 16.867], [7.004, 2.86, 20.944], [1.753, 6.989, 20.659], [-0.084, 7.092, 14.573], [3.502, 8.108, 20.949], [8.772, 4.627, 18.331], [7.004, 9.478, 22.42], [0.002, 9.476, 22.416], [5.497, 3.112, 16.957], [1.754, 1.739, 20.658], [3.474, 8.309, 18.871], [3.312, 5.648, 18.386], [3.501, 6.669, 22.477], [5.042, 4.789, 18.292], [8.755, 1.742, 20.658], [2.102, -0.109, 14.466], [0.016, 1.883, 15.036], [1.719, 4.488, 18.217], [3.503, 2.86, 20.947], [4.806, 7.164, 15.207], [8.828, 8.32, 16.805], [1.874, 9.393, 18.234], [1.753, 5.52, 22.051], [5.253, 4.275, 20.463], [3.503, 1.419, 22.473], [3.505, 9.477, 22.422], [1.903, 2.068, 14.685], [7.002, 1.421, 22.471], [8.751, 9.52, 20.462], [3.551, 3.184, 18.731], [5.035, 9.492, 18.359], [8.754, 4.269, 20.461], [0.003, 1.417, 22.476], [0.083, 8.38, 18.849], [0.028, 6.761, 16.659], [0.272, 0.198, 17.833], [8.753, 5.522, 22.044], [-0.106, 3.11, 18.599], [0.004, 8.105, 20.944], [1.756, 4.268, 20.466], [1.915, 2.384, 16.748], [4.794, 5.44, 13.794], [5.378, 5.792, 16.566], [6.701, 7.417, 14.87], [6.902, 8.962, 13.62], [6.981, 2.206, 17.378], [6.975, 5.674, 18.572], [2.523, 3.942, 14.222], [1.504, 8.417, 14.574], [3.429, 0.434, 18.849], [3.17, 5.362, 13.541]]}, "run_times": ["melt and quench of 2 cells with the learned potential PET-MAD, 64 runs (155 atoms): 1,816 to 5,618 s each on 4 vCPUs (AMD EPYC, Intel Xeon).", "r²SCAN relaxation, 128 runs (155 atoms): 90 to 798 s each on 16 vCPUs (AMD EPYC, Intel Xeon).", "HSE06 single point, 4 runs (155 atoms): 434 to 780 s each on 16 vCPUs (AMD EPYC)."]}